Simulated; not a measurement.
{"step": "Ru(EtCp)(dmpd)* + O* → Ru(EtCp)* + CH3C(CH2)CHC(CH2)(CH3)O*", "covered_by": "O*, 10 in the cell, or 5.9 a nm²", "abbreviations": {"dmpd": "2,4-dimethylpentadienyl, C7H11", "EtCp": "ethylcyclopentadienyl, C7H9"}, "face": "Ru(10-15)", "about": "Part of a network of reactions for the thermal atomic layer deposition of Ru on itself. The slab was cut from the crystal at rev-vdW-DF2's lattice (a = 2.711, c = 4.276 Å), and is 7.2 Å thick, with its lowest 50% of atoms held. It has narrow (0001) terraces, between steps of both close-packed sorts. In rev-vdW-DF2's tests of this slab with Cl, CO and an adatom, a finer k-mesh than the energies' moved an energy of adsorption by up to 0.01 eV (0.6%), a wider cell (where the site was the same) by 0.01 eV (0.6%), and more held layers by 0.13 eV (7.0%), where the percentages are of those energies' mean size.", "method": "Plane-wave PAW DFT in our DFT code. rev-vdW-DF2 made the structures and vibrations, from starts that learned potentials proposed, and r²SCAN+rVV10, optB88-vdW and RPBE are single points on those structures. optB88-vdW is close kin to rev-vdW-DF2, so their agreement shows little. RPBE has no dispersion, so it binds large fragments too weakly, to the slab and to each other. A star marks what is adsorbed. Energies are electronic, with no zero-point energy unless they say so. PET-MAD ran with D3 dispersion. The slab is Ru100, with its lowest 50 atoms held, in a cell of 1.69 nm² by 25 Å, with a dipole correction. Its k-mesh is 2×2 shifted for structures and 2×2 shifted for energies, which are extrapolated from a Gaussian smearing of 0.2 eV. Each energy had a search for lower electronic states. rev-vdW-DF2's also tested for a magnet, and the other methods have spin only where it found one. In a bond or a structure the slab's atoms are marked (s) and the layer's (l), and z is from the slab's highest atom under the layer alone. Atoms count as bonded within 1.22 times the sum of their covalent radii plus 0.1 Å, and hollows of different stacking aren't told apart. Wavenumbers are with the slab held still, so by the reduced mass the stretch of a bond to one of its atoms is too low, by up to about half where that atom is much the lighter. The layer is held still too, so the stretch of a heavy atom's bond to one of its light atoms can be several times too low. The layer's copies are spectators, and whatever the equation names is added to them. Every structure has that same count, which stay whole on the slab but are arranged anew, and its energy is taken against the layer alone, as its own search arranged it, which needn't be the lowest way. What is added can squeeze the spectators into the rest of a small cell, which can cost more than on a wide face at this coverage. Only a metal atom that is added, bare or in a complex, may bond to spectators, and not if one of its ligands is their like. Any other bond to one counts as another species, and so as another step. Whether such a layer would form, or last at a process's temperature, isn't tested here. Each reactant and product is at its lowest found, in a cell of its own with the whole layer. But Ru(EtCp)(dmpd)* was sought by landing the free molecule, so a lower form may lie behind a barrier. A path may pass through such a form, and the values still count from the given one.", "the_layer_alone_in_rev-vdW-DF2": {"copies_by_their_bonds": {"O to 3 Ru": 8, "O to 2 Ru": 2}}, "search": "The learned potential PET-MAD began 64 scans, and refined the lowest. A further search put DFT's top on the clean face among the spectators. Another search began from a low pose of Ru(EtCp)(dmpd)* that DFT had relaxed. DFT tried only the lowest few paths, and a lower one may exist. Moves between sites, of the spectators too, are taken to be faster than the step.", "known_errors": ["Against 15 barriers of small molecules on Ru, Rh, Ir and NiAl, derived from measurements (three are those of functionals that match molecular beams, one of them RPBE), the mean absolute error was 0.41 eV (46% of the mean size) in rev-vdW-DF2, 0.50 (55%) in r²SCAN+rVV10, 0.35 (39%) in optB88-vdW and 0.16 (18%) in RPBE. On average rev-vdW-DF2 put the 7 from the gas 0.56 eV (77%) too low, the 5 splittings on the surface 0.29 eV (31%) too low and the 3 recombinations 0.28 eV (22%) too high. In rev-vdW-DF2, 29 differences between them of over 0.2 eV (0.87 on average) were 58% off, and 86% had the right sign. So rev-vdW-DF2 missed our pass mark (0.2 eV and 25%, with differences under 50% off and 85% right in sign). RPBE met it. Trends between faces are barely tested. No measured case had a halogen, a precursor or a large ligand, or was on Mo or a silicide.", "In all 26 whole reactions that were checked against tabulated enthalpies (of metal halides, carbonyls and RuO₄), all four methods put the way from the gaseous precursor to the film too far uphill, by a mean 1.6 to 1.9 eV a molecule (47% to 57% of the mean size). Their spread doesn't show this error, and how it's shared among the steps is unknown.", "That check is of clean faces. Among spectators only two values were checked, water's binding among O on Ru and CO's barrier to burning among O on Rh (with 0.44 of a layer, against the measured 0.5), and the mean absolute error was 0.18 eV (20% of the mean size) in rev-vdW-DF2, 0.33 (37%) in r²SCAN+rVV10, 0.18 (21%) in optB88-vdW and 0.27 (30%) in RPBE. These are too few for a pass.", "A lower arrangement may exist. A fragment that is no step's reactant has seldom had such a start.", "Of 161 random states and tops on covered faces, a search twice as long from another seed found one lower by over 0.1 eV for 29 (18%), by 1.12 eV at most, and only a higher one for 25. It found one for 1 of the 2 that had none.", "In 14 random cases with no spin in the narrower cells, VASP's r²SCAN+rVV10 gave the saddles' heights over their two ends within 0.008 eV of this program's on average (1.0% of their mean size), and 0.04 eV at worst."], "outcome": "The top is a saddle that was converged on DFT's forces, with a negative curvature along its mode. DFT relaxations from its two sides gave the structures before and after it. Those could stop at 0.05 eV/Å, so either may be a shelf and no true minimum. It's the highest point of a path of several stages, not all of which DFT followed. The reactants are still whole on both sides of this saddle, so it only changes how they're bound. A further search went on from there towards the products, and its top lies 0.65 eV lower in rev-vdW-DF2, though that is no converged saddle.", "top_above_the_reactants_eV": {"covered": {"r²SCAN+rVV10": 3.02, "RPBE": 3.25}}, "rates": {"about": "By transition-state theory, at kT/h over the highest in free energy of the top and the two sides, with no tunnelling, diffusion or count of equivalent paths. Where two fragments meet, a constant is per site, and is to be multiplied by both coverages. The adsorbate's atoms vibrate harmonically on a rigid slab, with imaginary modes and those under 50 cm⁻¹ raised to that, which understates the entropy of what is loosely bound. They leave out the layer's own vibrations and the entropy of its arrangements. The products apart have no energy here, so no rise to them is counted.", "°C": [200, 300, 400], "forward": {"rev-vdW-DF2_zero_point_change_to_the_top_eV": -0.02, "rev-vdW-DF2_prefactor_over_the_top_at_300_°C_per_s": "5.6e+12", "log10_rate_constant_per_s": {"rev-vdW-DF2": [-18.5, -13.0, -9.2], "r²SCAN+rVV10": [-19.2, -13.6, -9.6], "optB88-vdW": [-18.5, -13.0, -9.2], "RPBE": [-21.7, -15.6, -11.4], "range": [3.2, 2.6, 2.2], "range_without_RPBE": [0.7, 0.6, 0.4]}}}, "in_rev-vdW-DF2": {"apart": {"Ru(EtCp)(dmpd)*": "Ru to 3 Ru; C to 1 Ru (×4)", "O*": "O to 3 Ru"}, "along_the_path": {"before": {"eV_against_the_top_on_the_structures_mesh": -0.41, "parting_Ru1–C2_Å": 2.13, "forming_C5–O36_Å": 2.5, "bonded": "Ru to 3 Ru; C to 1 Ru (×3); H to 1 Ru; O to 3 Ru"}, "top": {"eV_against_the_top_on_the_structures_mesh": 0.0, "parting_Ru1–C2_Å": 2.17, "forming_C5–O36_Å": 2.69, "bonded": "Ru to 3 Ru; C to 1 Ru (×2); O to 3 Ru"}, "after": {"eV_against_the_top_on_the_structures_mesh": -0.9, "parting_Ru1–C2_Å": 2.15, "forming_C5–O36_Å": 3.1, "bonded": "Ru to 2 Ru; C to 1 Ru (×3); C to 2 Ru; O to 3 Ru"}}, "at_the_top": {"bonds_to_the_slab_Å": {"Ru1–Ru(s)": [2.52, 2.76, 3.11], "C10–Ru(s)": [2.27], "C13–Ru(s)": [2.11], "O36–Ru(s)": [1.96, 1.96, 2.0]}, "own_bonds_Å": {"Ru1–C2": 2.17, "C2–C5": 1.47, "C5–C6": 1.5, "C5–C10": 1.41, "C10–C12": 1.47, "C12–C13": 1.47, "C12–C16": 1.53, "C20–C24": 1.54, "Ru1–C27": 2.25, "C24–C27": 1.49, "Ru1–C28": 2.26, "C27–C28": 1.44, "Ru1–C30": 2.25, "C28–C30": 1.42, "Ru1–C32": 2.23, "C30–C32": 1.42, "Ru1–C34": 2.2, "C27–C34": 1.43, "C32–C34": 1.43}, "bader_charge_e": -0.57, "bader_charges_e": {"Ru1": 0.46, "C2": -0.19, "C5": -0.04, "C6": 0.02, "C10": -0.11, "C12": -0.08, "C13": -0.18, "C16": 0.04, "C20": 0.04, "C24": 0.07, "C27": -0.06, "C28": -0.09, "C30": -0.07, "C32": -0.1, "C34": -0.12, "O36": -0.85}, "work_function_eV": {"the_layer_alone": 5.87, "with_it": 4.54}, "wavenumbers_cm-1": "95i 37 48 61 70 87 94 109 115 148 164 182 197 207 223 227 253 265 277 284 295 321 346 356 386 402 428 429 459 480 506 538 541 553 586 588 601 639 657 717 754 772 794 808 841 862 879 887 900 939 947 960 967 975 986 992 1020 1034 1037 1041 1048 1065 1067 1129 1197 1202 1228 1240 1246 1294 1297 1339 1344 1347 1360 1369 1387 1395 1397 1409 1416 1428 1429 1434 1440 1441 1453 1460 2877 2880 2900 2911 2917 2940 2943 2949 2952 2993 3010 3013 3014 3017 3027 3049 3067 3133 3142 3158", "to_the_nearest_spectators_Å": ["H14–O(l) 1.99", "H33–O(l) 2.19", "H4–O(l) 2.28"]}}, "notes": ["Some of the clean face's values are from a cell of another width."], "doubts": ["Some of these results are doubtful; see the notes after them."], "notes_on_the_results": {"doubts": ["On the clean face, past the top the new bond has formed, but the products are still joined. DFT didn't follow the rest of the way, so the barrier may be too low."]}, "run_times": ["a search for a fragment's layers with the learned potential PET-MAD (140 atoms): 4,876 s on 16 vCPUs (AMD EPYC).", "anneals by molecular dynamics, and relaxations with a learned potential, and not DFT (110 atoms): 48 s on one shared H100.", "relaxations with a learned potential, and not DFT (110 atoms): 1 s on one shared H100.", "rev-vdW-DF2 relaxation of a slab in our DFT code, 5 runs (110 atoms): 116 to 268 s each on 16 vCPUs (AMD EPYC, Intel Xeon).", "rev-vdW-DF2 single point on a slab in our DFT code, with a search for lower electronic states, 4 runs (110 to 146 atoms): 81 to 2,018 s each on 16 vCPUs (AMD EPYC, Intel Xeon).", "a search for a fragment's poses with the learned potential PET-MAD (135 atoms): 2,777 s on 16 vCPUs (AMD EPYC).", "a search for a step's saddles with the learned potential PET-MAD, 5 runs (136 to 146 atoms): 1,008 to 8,289 s each on 16 vCPUs (AMD EPYC, Intel Xeon).", "a search for a fragment's poses among spectators with the learned potential PET-MAD (145 atoms): 1,449 s on 16 vCPUs (AMD EPYC).", "rev-vdW-DF2 search for a saddle and its ends in our DFT code, with the learned potential PET-MAD choosing the steps, 3 runs (146 atoms): 1,480 to 21,033 s each on 16 vCPUs (AMD EPYC, Intel Xeon).", "r²SCAN+rVV10 single point on a slab in our DFT code, with a search for lower electronic states, 2 runs (110 to 146 atoms): 335 to 708 s each on 16 vCPUs (AMD EPYC, Intel Xeon).", "optB88-vdW single point on a slab in our DFT code, with a search for lower electronic states, 2 runs (110 to 146 atoms): 96 to 124 s each on 16 vCPUs (AMD EPYC).", "RPBE single point on a slab in our DFT code, with a search for lower electronic states, 2 runs (110 to 146 atoms): 61 to 164 s each on 16 vCPUs (AMD EPYC, Intel Xeon).", "rev-vdW-DF2 force constants of an adsorbate by finite differences in our DFT code, 6 runs (146 atoms): 1,485 to 2,430 s each on 16 vCPUs (AMD EPYC, Intel Xeon)."]}